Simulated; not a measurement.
{"formula": "YCu3Ni4O12", "space_group": "Im-3", "property": "band gap", "method": {"name": "HSE06, without phonons or spin–orbit coupling", "program": "dft", "known_error": "In our tests HSE06 and r²SCAN disagreed on which magnets are half-metals, as on Co₂MnSi and Co₂FeSi, and we have no test of one spin's gap against measurement."}, "notes": ["HSE06 exaggerates a metal's splitting of the spins, and can make a half-metal of one that really has no such gap, or no moments.", "The calculation keeps the crystal's symmetry, so it could miss a gap that needs orbitals or charges to order, or atoms to pair.", "The remaining notes are on the crystal's structure and ground state.", "r²SCAN binds monovalent Cu in oxides too weakly against divalent Cu and the metal, by about 0.1 eV for each Cu atom in our test against measurement. So it makes Cu₂O unstable against CuO and Cu, though the real one is stable.", "r²SCAN+U can choose the wrong magnetic order, or give one to a crystal that really has none."], "caution": "The crystal's structure or ground state is in some doubt; see the notes after the results.", "values": {"band_gap_eV": 0.0, "gap_of_one_spin_eV": 2.83, "sizes_of_the_largest_moments_within_atomic_spheres_μB": {"Ni": 1.13, "Cu": 0.13}}, "structure": {"cell": {"a": 7.185}, "sites": [["Y", "2a", 0, 0, 0], ["Cu", "6b", 0, 0.5, 0.5], ["Ni", "8c", 0.25, 0.25, 0.25], ["O", "24g", 0, 0.1702, 0.3071]], "relaxed_in": "r²SCAN+U (U = 2.4 eV on Ni)", "starting_structure": "a calculated one from the Materials Project"}, "ground_state": {"method": "r²SCAN+U", "program": "dft", "energy_above_hull_meV_per_atom": 12, "band_gap_eV": 0.0, "magnetic_order": "ferromagnetic"}, "notes_on_the_results": {"notes": ["It is a half-metal in HSE06: the minority spin has a gap of 2.83 eV, with the Fermi level about 1.4 eV above the gap's lower edge.", "In r²SCAN+U it is a half-metal too.", "The remaining notes are on the crystal's structure and ground state.", "The Ni ions lie on a symmetry axis and, by a rough count from the net moment, may have their d level partly filled, and no run started from a Jahn–Teller distortion that alternates from ion to ion. So r²SCAN+U could have missed a gap that needs such a distortion, or an order of the orbitals or charges.", "The crystal comes out as a metal with its U, which suits insulators: a U favours moments, and an order of charges or orbitals that would open a gap can be missed."]}, "run_times": {"this_property": ["HSE06 single point with band energies, 2 runs (20 atoms, 5×5×5 k-mesh, bands at 8 k-points, spin-polarised): 71 s to 1.7 min each on 16 vCPUs (AMD EPYC).", "PBEsol+U single point, 6 runs (20 atoms, 3×3×3 k-mesh, spin-polarised): 6 to 18 s each on 4 vCPUs (AMD EPYC), summing to 73 s.", "PBEsol+U search for the lowest filling of the orbitals (20 atoms, 3×3×3 k-mesh, spin-polarised, light settings): 2.0 min on 4 vCPUs (AMD EPYC).", "Together these used 59 vCPU-minutes."]}}